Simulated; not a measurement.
{"material": "amorphous Y₀.₉Si₀.₁O₁.₅₅ on GaN", "family": "amorphous insulators on GaN and silicon carbide", "design": {"channel": "GaN", "host": "Y", "guest": "Si", "share": 0.1, "nitrogen": 0}, "what": "one periodic stack of amorphous Y₀.₉Si₀.₁O₁.₅₅ and GaN(0001), with two interfaces", "formula": "Ga120Y36H18N120O71Si4", "method": "Quenched from the melt with the learned potential PET-MAD, and partly relaxed in r²SCAN with the channel's inner planes held. The barriers use this stack's line-up, HSE06 edges for the channel, and dielectric-dependent PBE0 edges for the vibrating glass. The channel is two mirrored halves, whose backs are capped with hydrogen and face each other across a gap.", "check_against_measurements": {"summary": "Barriers for holes were compared with 18 photoemission values from three groups, mostly of simple oxides on GaN. A change of insulator within one group's values was 0.63 eV off, against 1.03 eV for predicting no change, but among the metal oxides alone it was hardly better than predicting no change. Barriers for electrons failed the same check (1.6 eV off, no better than no change), and oxynitrides, the interface's own dipole and the other properties are unchecked.", "properties": {"barrier for holes": {"bar": "missed, with an error in a change of 0.63 eV, where 0.5 was allowed and predicting no change gives 1.03", "least_change_taken_as_resolved": "0.65 eV"}}, "failed": {"barrier for electrons": "an error in a change of 1.63 eV, against a bar of 0.50 and 1.60 for predicting no change"}}, "known_limit": "Against 12 measured cases on GaN and SiC, ten of this method's conduction edges were within about 0.8 eV, as often high as low. MgO's was about 3 eV too low, and that of an oxide of Al and Ti 1.5 eV too high. So a change in the barrier for electrons between insulators was no better than predicting none.", "caveats": ["By our own rule, a cell is partly crystallised if its cations' strongest Bragg peak is over half a perfect crystal's. Glassy ones have 0.15 to 0.4 of it, and some lie between.", "The hybrid's gaps of these glasses can miss those of real films by about 2 eV either way. Silica's is 9.9 eV against a measured 8.9 (Afanas'ev and Stesmans, 2000), and MgO's barriers on GaN are 2.3 eV for holes and 0.1 for electrons, against a measured 1.2 and 2.8 (Supardan and colleagues, 2019)."], "quench_ps": 13.8, "partly_crystallised": false, "strongest_bragg_peak_of_the_cations": 0.32, "barriers_ev": {"electrons": 1.391, "holes": 1.481}, "r2scan_gap_at_one_k_point_ev": 2.355, "largest_force_left_ev_angstrom": 0.045, "structure_from_learned_potential": {"lattice_angstrom": [[9.567, 5.524, 0.0], [-9.567, 5.524, 0.0], [0.0, 0.0, 45.634]], "sites_fractional": [["Ga", 0.0012, 0.4929, 0.6153], ["Ga", 0.1646, 0.821, 0.6178], ["Ga", 0.0045, 0.0018, 0.6172], ["Ga", 0.1696, 0.3377, 0.616], ["Ga", 0.3491, 0.6762, 0.6135], ["Ga", 0.3327, 0.1643, 0.6185], ["Ga", 0.5013, 0.4991, 0.6068], ["Ga", 0.6726, 0.8329, 0.6127], ["Ga", 0.5022, 0.0048, 0.615], ["Ga", 0.6759, 0.3352, 0.6156], ["Ga", 0.8356, 0.6648, 0.6136], ["Ga", 0.8285, 0.155, 0.6142], ["N", 0.1709, 0.6603, 0.6012], ["N", 0.3288, 0.997, 0.6025], ["N", 0.1711, 0.1697, 0.6027], ["N", 0.3356, 0.5012, 0.5998], ["N", 0.5104, 0.8429, 0.5992], ["N", 0.5017, 0.3299, 0.6025], ["N", 0.6687, 0.6634, 0.599], ["N", 0.8409, 0.9971, 0.5996], ["N", 0.6683, 0.1685, 0.6001], ["N", 0.8392, 0.5004, 0.6002], ["N", 0.0045, 0.8343, 0.6022], ["N", 0.9987, 0.3258, 0.6012], ["Ga", 0.1666, 0.6662, 0.5584], ["Ga", 0.3321, 0.9992, 0.5592], ["Ga", 0.1671, 0.1667, 0.5592], ["Ga", 0.3314, 0.4999, 0.5569], ["Ga", 0.5015, 0.8354, 0.5573], ["Ga", 0.4999, 0.33, 0.5579], ["Ga", 0.6686, 0.6679, 0.5564], ["Ga", 0.8354, 0.0004, 0.5576], ["Ga", 0.6668, 0.1665, 0.5579], ["Ga", 0.8344, 0.4998, 0.5579], ["Ga", 0.0018, 0.8347, 0.5589], ["Ga", 0.9996, 0.3323, 0.5584], ["N", 0.0, 0.5, 0.5439], ["N", 0.1667, 0.8333, 0.5439], ["N", 0.0, 0.0, 0.5439], ["N", 0.1667, 0.3333, 0.5439], ["N", 0.3333, 0.6667, 0.5439], ["N", 0.3333, 0.1667, 0.5439], ["N", 0.5, 0.5, 0.5439], ["N", 0.6667, 0.8333, 0.5439], ["N", 0.5, 0.0, 0.5439], ["N", 0.6667, 0.3333, 0.5439], ["N", 0.8333, 0.6667, 0.5439], ["N", 0.8333, 0.1667, 0.5439], ["Ga", 0.0, 0.5, 0.501], ["Ga", 0.1667, 0.8333, 0.501], ["Ga", 0.0, 0.0, 0.501], ["Ga", 0.1667, 0.3333, 0.501], ["Ga", 0.3333, 0.6667, 0.501], ["Ga", 0.3333, 0.1667, 0.501], ["Ga", 0.5, 0.5, 0.501], ["Ga", 0.6667, 0.8333, 0.501], ["Ga", 0.5, 0.0, 0.501], ["Ga", 0.6667, 0.3333, 0.501], ["Ga", 0.8333, 0.6667, 0.501], ["Ga", 0.8333, 0.1667, 0.501], ["N", 0.1667, 0.6667, 0.487], ["N", 0.3333, 1.0, 0.487], ["N", 0.1667, 0.1667, 0.487], ["N", 0.3333, 0.5, 0.487], ["N", 0.5, 0.8333, 0.487], ["N", 0.5, 0.3333, 0.487], ["N", 0.6667, 0.6667, 0.487], ["N", 0.8333, 1.0, 0.487], ["N", 0.6667, 0.1667, 0.487], ["N", 0.8333, 0.5, 0.487], ["N", 0.0, 0.8333, 0.487], ["N", 1.0, 0.3333, 0.487], ["Ga", 0.1667, 0.6667, 0.4441], ["Ga", 0.3333, 1.0, 0.4441], ["Ga", 0.1667, 0.1667, 0.4441], ["Ga", 0.3333, 0.5, 0.4441], ["Ga", 0.5, 0.8333, 0.4441], ["Ga", 0.5, 0.3333, 0.4441], ["Ga", 0.6667, 0.6667, 0.4441], ["Ga", 0.8333, 1.0, 0.4441], ["Ga", 0.6667, 0.1667, 0.4441], ["Ga", 0.8333, 0.5, 0.4441], ["Ga", 0.0, 0.8333, 0.4441], ["Ga", 1.0, 0.3333, 0.4441], ["N", 0.0, 0.5, 0.4301], ["N", 0.1667, 0.8333, 0.4301], ["N", 0.0, 0.0, 0.4301], ["N", 0.1667, 0.3333, 0.4301], ["N", 0.3333, 0.6667, 0.4301], ["N", 0.3333, 0.1667, 0.4301], ["N", 0.5, 0.5, 0.4301], ["N", 0.6667, 0.8333, 0.4301], ["N", 0.5, 0.0, 0.4301], ["N", 0.6667, 0.3333, 0.4301], ["N", 0.8333, 0.6667, 0.4301], ["N", 0.8333, 0.1667, 0.4301], ["Ga", 0.0, 0.5, 0.3872], ["Ga", 0.1667, 0.8333, 0.3872], ["Ga", 0.0, 0.0, 0.3872], ["Ga", 0.1667, 0.3333, 0.3872], ["Ga", 0.3333, 0.6667, 0.3872], ["Ga", 0.3333, 0.1667, 0.3872], ["Ga", 0.5, 0.5, 0.3872], ["Ga", 0.6667, 0.8333, 0.3872], ["Ga", 0.5, 0.0, 0.3872], ["Ga", 0.6667, 0.3333, 0.3872], ["Ga", 0.8333, 0.6667, 0.3872], ["Ga", 0.8333, 0.1667, 0.3872], ["N", 0.1667, 0.6667, 0.3732], ["N", 0.3333, 1.0, 0.3732], ["N", 0.1667, 0.1667, 0.3732], ["N", 0.3333, 0.5, 0.3732], ["N", 0.5, 0.8333, 0.3732], ["N", 0.5, 0.3333, 0.3732], ["N", 0.6667, 0.6667, 0.3732], ["N", 0.8333, 1.0, 0.3732], ["N", 0.6667, 0.1667, 0.3732], ["N", 0.8333, 0.5, 0.3732], ["N", 0.0, 0.8333, 0.3732], ["N", 1.0, 0.3333, 0.3732], ["H", 0.3333, 1.0, 0.3508], ["H", 0.1667, 0.1667, 0.3508], ["H", 0.3333, 0.5, 0.3508], ["H", 0.5, 0.8333, 0.3508], ["H", 0.6667, 0.6667, 0.3508], ["H", 0.6667, 0.1667, 0.3508], ["H", 0.8333, 0.5, 0.3508], ["H", 0.0, 0.8333, 0.3508], ["H", 1.0, 0.3333, 0.3508], ["Ga", 0.001, 0.4994, 0.9996], ["Ga", 0.1662, 0.8327, 0.0072], ["Ga", 0.9974, 0.9934, 0.9991], ["Ga", 0.165, 0.3306, 0.0036], ["Ga", 0.3355, 0.6663, 0.0002], ["Ga", 0.3315, 0.17, 0.9972], ["Ga", 0.4994, 0.5066, 0.9994], ["Ga", 0.6725, 0.8364, 0.998], ["Ga", 0.5063, 0.9953, 0.9997], ["Ga", 0.6542, 0.3269, 0.9995], ["Ga", 0.8292, 0.6571, 0.9954], ["Ga", 0.8353, 0.1807, 0.0013], ["N", 0.1678, 0.6667, 0.0145], ["N", 0.336, 0.0018, 0.0119], ["N", 0.1644, 0.1592, 0.0141], ["N", 0.3325, 0.5002, 0.0152], ["N", 0.5031, 0.8298, 0.0143], ["N", 0.4932, 0.3349, 0.0137], ["N", 0.6726, 0.6695, 0.0128], ["N", 0.8365, 0.007, 0.0127], ["N", 0.6608, 0.1661, 0.0152], ["N", 0.8288, 0.4935, 0.0124], ["N", 0.9943, 0.8247, 0.0136], ["N", 0.0027, 0.3389, 0.0162], ["Ga", 0.1668, 0.6646, 0.0577], ["Ga", 0.336, 0.0027, 0.0568], ["Ga", 0.1667, 0.165, 0.0567], ["Ga", 0.3341, 0.5004, 0.0573], ["Ga", 0.5011, 0.8327, 0.0567], ["Ga", 0.4991, 0.3339, 0.0564], ["Ga", 0.6679, 0.6674, 0.0558], ["Ga", 0.8335, 0.0009, 0.056], ["Ga", 0.6661, 0.1672, 0.0572], ["Ga", 0.8324, 0.4993, 0.0557], ["Ga", 0.9967, 0.8316, 0.0571], ["Ga", 0.9999, 0.334, 0.0579], ["N", 0.0, 0.5, 0.0709], ["N", 0.1667, 0.8333, 0.0709], ["N", 0.0, 0.0, 0.0709], ["N", 0.1667, 0.3333, 0.0709], ["N", 0.3333, 0.6667, 0.0709], ["N", 0.3333, 0.1667, 0.0709], ["N", 0.5, 0.5, 0.0709], ["N", 0.6667, 0.8333, 0.0709], ["N", 0.5, 0.0, 0.0709], ["N", 0.6667, 0.3333, 0.0709], ["N", 0.8333, 0.6667, 0.0709], ["N", 0.8333, 0.1667, 0.0709], ["Ga", 0.0, 0.5, 0.1138], ["Ga", 0.1667, 0.8333, 0.1138], ["Ga", 0.0, 0.0, 0.1138], ["Ga", 0.1667, 0.3333, 0.1138], ["Ga", 0.3333, 0.6667, 0.1138], ["Ga", 0.3333, 0.1667, 0.1138], ["Ga", 0.5, 0.5, 0.1138], ["Ga", 0.6667, 0.8333, 0.1138], ["Ga", 0.5, 0.0, 0.1138], ["Ga", 0.6667, 0.3333, 0.1138], ["Ga", 0.8333, 0.6667, 0.1138], ["Ga", 0.8333, 0.1667, 0.1138], ["N", 0.1667, 0.6667, 0.1279], ["N", 0.3333, 1.0, 0.1279], ["N", 0.1667, 0.1667, 0.1279], ["N", 0.3333, 0.5, 0.1279], ["N", 0.5, 0.8333, 0.1279], ["N", 0.5, 0.3333, 0.1279], ["N", 0.6667, 0.6667, 0.1279], ["N", 0.8333, 1.0, 0.1279], ["N", 0.6667, 0.1667, 0.1279], ["N", 0.8333, 0.5, 0.1279], ["N", 0.0, 0.8333, 0.1279], ["N", 1.0, 0.3333, 0.1279], ["Ga", 0.1667, 0.6667, 0.1707], ["Ga", 0.3333, 1.0, 0.1707], ["Ga", 0.1667, 0.1667, 0.1707], ["Ga", 0.3333, 0.5, 0.1707], ["Ga", 0.5, 0.8333, 0.1707], ["Ga", 0.5, 0.3333, 0.1707], ["Ga", 0.6667, 0.6667, 0.1707], ["Ga", 0.8333, 1.0, 0.1707], ["Ga", 0.6667, 0.1667, 0.1707], ["Ga", 0.8333, 0.5, 0.1707], ["Ga", 0.0, 0.8333, 0.1707], ["Ga", 1.0, 0.3333, 0.1707], ["N", 0.0, 0.5, 0.1848], ["N", 0.1667, 0.8333, 0.1848], ["N", 0.0, 0.0, 0.1848], ["N", 0.1667, 0.3333, 0.1848], ["N", 0.3333, 0.6667, 0.1848], ["N", 0.3333, 0.1667, 0.1848], ["N", 0.5, 0.5, 0.1848], ["N", 0.6667, 0.8333, 0.1848], ["N", 0.5, 0.0, 0.1848], ["N", 0.6667, 0.3333, 0.1848], ["N", 0.8333, 0.6667, 0.1848], ["N", 0.8333, 0.1667, 0.1848], ["Ga", 0.0, 0.5, 0.2277], ["Ga", 0.1667, 0.8333, 0.2277], ["Ga", 0.0, 0.0, 0.2277], ["Ga", 0.1667, 0.3333, 0.2277], ["Ga", 0.3333, 0.6667, 0.2277], ["Ga", 0.3333, 0.1667, 0.2277], ["Ga", 0.5, 0.5, 0.2277], ["Ga", 0.6667, 0.8333, 0.2277], ["Ga", 0.5, 0.0, 0.2277], ["Ga", 0.6667, 0.3333, 0.2277], ["Ga", 0.8333, 0.6667, 0.2277], ["Ga", 0.8333, 0.1667, 0.2277], ["N", 0.1667, 0.6667, 0.2417], ["N", 0.3333, 1.0, 0.2417], ["N", 0.1667, 0.1667, 0.2417], ["N", 0.3333, 0.5, 0.2417], ["N", 0.5, 0.8333, 0.2417], ["N", 0.5, 0.3333, 0.2417], ["N", 0.6667, 0.6667, 0.2417], ["N", 0.8333, 1.0, 0.2417], ["N", 0.6667, 0.1667, 0.2417], ["N", 0.8333, 0.5, 0.2417], ["N", 0.0, 0.8333, 0.2417], ["N", 1.0, 0.3333, 0.2417], ["H", 0.3333, 1.0, 0.264], ["H", 0.1667, 0.1667, 0.264], ["H", 0.3333, 0.5, 0.264], ["H", 0.5, 0.8333, 0.264], ["H", 0.6667, 0.6667, 0.264], ["H", 0.6667, 0.1667, 0.264], ["H", 0.8333, 0.5, 0.264], ["H", 0.0, 0.8333, 0.264], ["H", 1.0, 0.3333, 0.264], ["Y", 0.0171, 0.4002, 0.8256], ["O", 0.6917, 0.8172, 0.6515], ["O", 0.2853, 0.1953, 0.7959], ["O", 0.7048, 0.0831, 0.7163], ["O", 0.4453, 0.8851, 0.8519], ["Y", 0.4449, 0.7522, 0.7423], ["Y", 0.6783, 0.6489, 0.8645], ["O", 0.8326, 0.6313, 0.9551], ["O", 0.0986, 0.0239, 0.894], ["O", 0.2223, 0.5745, 0.8383], ["O", 0.2691, 0.3426, 0.9093], ["O", 0.8953, 0.6465, 0.7819], ["Y", 0.1273, 0.1553, 0.9346], ["O", 0.4744, 0.1567, 0.8384], ["O", 0.3361, 0.1758, 0.6603], ["Y", 0.7466, 0.0597, 0.9352], ["Y", 0.0906, 0.4304, 0.7462], ["O", 0.5934, 0.8988, 0.8998], ["O", 0.851, 0.1267, 0.7814], ["O", 0.5546, 0.5077, 0.709], ["O", 0.8174, 0.8212, 0.8915], ["O", 0.1871, 0.8884, 0.7815], ["Y", 0.8126, 0.4104, 0.9387], ["Y", 0.7229, 0.9343, 0.8062], ["O", 0.6248, 0.8017, 0.8468], ["Y", 0.2167, 0.5905, 0.6772], ["O", 0.7449, 0.3627, 0.7102], ["O", 0.9156, 0.4222, 0.7764], ["O", 0.5318, 0.9907, 0.9603], ["O", 0.1724, 0.922, 0.7198], ["O", 0.8861, 0.7003, 0.7167], ["Y", 0.9455, 0.8046, 0.9243], ["Y", 0.0857, 0.7347, 0.7449], ["Y", 0.8555, 0.0276, 0.7405], ["O", 0.9445, 0.1497, 0.9124], ["Y", 0.0163, 0.8227, 0.8152], ["O", 0.2913, 0.6099, 0.8995], ["Y", 0.9361, 0.0497, 0.872], ["O", 0.5185, 0.5667, 0.8965], ["O", 0.2406, 0.6487, 0.7627], ["Si", 0.5933, 0.9134, 0.8648], ["O", 0.4949, 0.0137, 0.6549], ["Si", 0.4089, 0.4633, 0.7263], ["O", 0.329, 0.663, 0.9601], ["O", 0.1915, 0.3704, 0.656], ["Si", 0.8088, 0.4748, 0.7874], ["O", 0.4967, 0.539, 0.96], ["O", 0.4598, 0.1404, 0.7169], ["Y", 0.6642, 0.259, 0.8682], ["Si", 0.8992, 0.5663, 0.8742], ["Y", 0.3088, 0.4605, 0.8702], ["O", 0.6979, 0.3516, 0.6554], ["Y", 0.082, 0.1675, 0.798], ["O", 0.1998, 0.8822, 0.8423], ["Y", 0.4655, 0.0993, 0.9329], ["O", 0.4745, 0.2396, 0.8946], ["O", 0.3188, 0.2942, 0.7229], ["O", 0.0063, 0.9606, 0.9595], ["O", 0.6668, 0.4256, 0.7673], ["Y", 0.358, 0.5863, 0.802], ["O", 0.7864, 0.1019, 0.6527], ["Y", 0.5355, 0.3135, 0.6875], ["Y", 0.2918, 0.0729, 0.8717], ["Y", 0.2762, 0.0914, 0.7519], ["O", 0.1497, 0.3181, 0.9642], ["Y", 0.4996, 0.3148, 0.8067], ["O", 0.3304, 0.1748, 0.9558], ["Y", 0.8464, 0.8253, 0.6802], ["O", 0.6881, 0.2028, 0.9116], ["O", 0.1592, 0.7785, 0.6574], ["O", 0.8292, 0.6602, 0.6535], ["Y", 0.7142, 0.6476, 0.7467], ["O", 0.8857, 0.6574, 0.8476], ["O", 0.0651, 0.0788, 0.7537], ["O", 0.3994, 0.7, 0.6519], ["O", 0.1587, 0.3936, 0.789], ["O", 0.3842, 0.8176, 0.7044], ["O", 0.69, 0.8549, 0.9577], ["O", 0.4623, 0.4907, 0.831], ["Y", 0.1553, 0.2067, 0.6846], ["O", 0.7451, 0.4886, 0.8905], ["Y", 0.3831, 0.953, 0.8094], ["O", 0.019, 0.5193, 0.9593], ["Y", 0.1705, 0.4839, 0.9378], ["O", 0.0795, 0.2619, 0.8457], ["O", 0.9414, 0.9677, 0.8244], ["Y", 0.5087, 0.7135, 0.9317], ["O", 0.0174, 0.0146, 0.6588], ["O", 0.6134, 0.3242, 0.9589], ["O", 0.0202, 0.6689, 0.897], ["O", 0.4808, 0.1266, 0.7778], ["O", 0.6949, 0.8256, 0.7138], ["Y", 0.5877, 0.9028, 0.6769], ["Y", 0.8421, 0.255, 0.6841], ["O", 0.9208, 0.4361, 0.865], ["Y", 0.4803, 0.3941, 0.9277], ["O", 0.7422, 0.4007, 0.8188], ["Y", 0.6447, 0.2052, 0.7448], ["O", 0.7209, 0.0664, 0.8528], ["O", 0.0604, 0.5642, 0.7137], ["O", 0.4649, 0.5493, 0.758], ["O", 0.997, 0.4675, 0.6559], ["O", 0.8293, 0.2385, 0.9639], ["O", 0.3139, 0.9406, 0.9027], ["Y", 0.2443, 0.7534, 0.8766], ["O", 0.495, 0.8347, 0.7892], ["Y", 0.3129, 0.9578, 0.6836], ["Y", 0.8895, 0.5522, 0.6837], ["O", 0.0053, 0.2465, 0.7117], ["O", 0.7581, 0.8303, 0.7714], ["O", 0.309, 0.5245, 0.7151]]}, "structure_after_r2scan": {"lattice_angstrom": [[9.567, 5.524, 0.0], [-9.567, 5.524, 0.0], [0.0, 0.0, 45.634]], "sites_fractional": [["Ga", 0.9993, 0.4933, 0.6156], ["Ga", 0.164, 0.8222, 0.6177], ["Ga", 0.0044, 0.0037, 0.6171], ["Ga", 0.169, 0.3394, 0.6161], ["Ga", 0.3483, 0.6769, 0.6139], ["Ga", 0.3314, 0.1659, 0.6184], ["Ga", 0.5015, 0.5007, 0.6071], ["Ga", 0.6724, 0.8337, 0.6128], ["Ga", 0.5012, 0.006, 0.6153], ["Ga", 0.6743, 0.3361, 0.6158], ["Ga", 0.8355, 0.6664, 0.6137], ["Ga", 0.8275, 0.1556, 0.6146], ["N", 0.1698, 0.6607, 0.6015], ["N", 0.3281, 0.9983, 0.6026], ["N", 0.1705, 0.1715, 0.6026], ["N", 0.3356, 0.5026, 0.5999], ["N", 0.5098, 0.8438, 0.5996], ["N", 0.5009, 0.3309, 0.6024], ["N", 0.6689, 0.6648, 0.599], ["N", 0.8403, 0.9983, 0.5997], ["N", 0.6678, 0.1694, 0.6004], ["N", 0.8382, 0.5014, 0.6004], ["N", 0.0044, 0.8359, 0.6021], ["N", 0.9974, 0.3267, 0.6014], ["Ga", 0.1664, 0.666, 0.5586], ["Ga", 0.3319, 0.9993, 0.5593], ["Ga", 0.1669, 0.167, 0.5592], ["Ga", 0.3314, 0.5001, 0.557], ["Ga", 0.5014, 0.8356, 0.5576], ["Ga", 0.4999, 0.3303, 0.558], ["Ga", 0.6686, 0.6681, 0.5565], ["Ga", 0.8353, 0.0006, 0.5577], ["Ga", 0.6668, 0.1666, 0.5581], ["Ga", 0.8343, 0.5, 0.558], ["Ga", 0.0018, 0.835, 0.5589], ["Ga", 0.9992, 0.3323, 0.5586], ["N", 0.0, 0.5, 0.5439], ["N", 0.1667, 0.8333, 0.5439], ["N", 0.0, 0.0, 0.5439], ["N", 0.1667, 0.3333, 0.5439], ["N", 0.3333, 0.6667, 0.5439], ["N", 0.3333, 0.1667, 0.5439], ["N", 0.5, 0.5, 0.5439], ["N", 0.6667, 0.8333, 0.5439], ["N", 0.5, 0.0, 0.5439], ["N", 0.6667, 0.3333, 0.5439], ["N", 0.8333, 0.6667, 0.5439], ["N", 0.8333, 0.1667, 0.5439], ["Ga", 0.0, 0.5, 0.501], ["Ga", 0.1667, 0.8333, 0.501], ["Ga", 0.0, 0.0, 0.501], ["Ga", 0.1667, 0.3333, 0.501], ["Ga", 0.3333, 0.6667, 0.501], ["Ga", 0.3333, 0.1667, 0.501], ["Ga", 0.5, 0.5, 0.501], ["Ga", 0.6667, 0.8333, 0.501], ["Ga", 0.5, 0.0, 0.501], ["Ga", 0.6667, 0.3333, 0.501], ["Ga", 0.8333, 0.6667, 0.501], ["Ga", 0.8333, 0.1667, 0.501], ["N", 0.1667, 0.6667, 0.487], ["N", 0.3333, 1.0, 0.487], ["N", 0.1667, 0.1667, 0.487], ["N", 0.3333, 0.5, 0.487], ["N", 0.5, 0.8333, 0.487], ["N", 0.5, 0.3333, 0.487], ["N", 0.6667, 0.6667, 0.487], ["N", 0.8333, 1.0, 0.487], ["N", 0.6667, 0.1667, 0.487], ["N", 0.8333, 0.5, 0.487], ["N", 0.0, 0.8333, 0.487], ["N", 1.0, 0.3333, 0.487], ["Ga", 0.1667, 0.6667, 0.4441], ["Ga", 0.3333, 1.0, 0.4441], ["Ga", 0.1667, 0.1667, 0.4441], ["Ga", 0.3333, 0.5, 0.4441], ["Ga", 0.5, 0.8333, 0.4441], ["Ga", 0.5, 0.3333, 0.4441], ["Ga", 0.6667, 0.6667, 0.4441], ["Ga", 0.8333, 1.0, 0.4441], ["Ga", 0.6667, 0.1667, 0.4441], ["Ga", 0.8333, 0.5, 0.4441], ["Ga", 0.0, 0.8333, 0.4441], ["Ga", 1.0, 0.3333, 0.4441], ["N", 0.0, 0.5, 0.4301], ["N", 0.1667, 0.8333, 0.4301], ["N", 0.0, 0.0, 0.4301], ["N", 0.1667, 0.3333, 0.4301], ["N", 0.3333, 0.6667, 0.4301], ["N", 0.3333, 0.1667, 0.4301], ["N", 0.5, 0.5, 0.4301], ["N", 0.6667, 0.8333, 0.4301], ["N", 0.5, 0.0, 0.4301], ["N", 0.6667, 0.3333, 0.4301], ["N", 0.8333, 0.6667, 0.4301], ["N", 0.8333, 0.1667, 0.4301], ["Ga", 0.0, 0.5, 0.3872], ["Ga", 0.1667, 0.8333, 0.3872], ["Ga", 0.0, 0.0, 0.3872], ["Ga", 0.1667, 0.3333, 0.3872], ["Ga", 0.3333, 0.6667, 0.3872], ["Ga", 0.3333, 0.1667, 0.3872], ["Ga", 0.5, 0.5, 0.3872], ["Ga", 0.6667, 0.8333, 0.3872], ["Ga", 0.5, 0.0, 0.3872], ["Ga", 0.6667, 0.3333, 0.3872], ["Ga", 0.8333, 0.6667, 0.3872], ["Ga", 0.8333, 0.1667, 0.3872], ["N", 0.1667, 0.6667, 0.3732], ["N", 0.3333, 1.0, 0.3732], ["N", 0.1667, 0.1667, 0.3732], ["N", 0.3333, 0.5, 0.3732], ["N", 0.5, 0.8333, 0.3732], ["N", 0.5, 0.3333, 0.3732], ["N", 0.6667, 0.6667, 0.3732], ["N", 0.8333, 1.0, 0.3732], ["N", 0.6667, 0.1667, 0.3732], ["N", 0.8333, 0.5, 0.3732], ["N", 0.0, 0.8333, 0.3732], ["N", 1.0, 0.3333, 0.3732], ["H", 0.3333, 1.0, 0.3508], ["H", 0.1667, 0.1667, 0.3508], ["H", 0.3333, 0.5, 0.3508], ["H", 0.5, 0.8333, 0.3508], ["H", 0.6667, 0.6667, 0.3508], ["H", 0.6667, 0.1667, 0.3508], ["H", 0.8333, 0.5, 0.3508], ["H", 0.0, 0.8333, 0.3508], ["H", 1.0, 0.3333, 0.3508], ["Ga", 0.9988, 0.4997, 0.9997], ["Ga", 0.1648, 0.8333, 0.007], ["Ga", 0.9959, 0.9938, 0.9989], ["Ga", 0.1634, 0.331, 0.0033], ["Ga", 0.3337, 0.6666, 0.0003], ["Ga", 0.3299, 0.1709, 0.9971], ["Ga", 0.4978, 0.5069, 0.9989], ["Ga", 0.6703, 0.8367, 0.9978], ["Ga", 0.5046, 0.9963, 0.9998], ["Ga", 0.6526, 0.3275, 0.9994], ["Ga", 0.8279, 0.658, 0.9956], ["Ga", 0.8336, 0.181, 0.001], ["N", 0.1662, 0.6672, 0.0145], ["N", 0.3346, 0.0028, 0.0121], ["N", 0.1629, 0.1599, 0.014], ["N", 0.3312, 0.5004, 0.0151], ["N", 0.5015, 0.8304, 0.0143], ["N", 0.4918, 0.3358, 0.0135], ["N", 0.6706, 0.6699, 0.0127], ["N", 0.8349, 0.0073, 0.0125], ["N", 0.6598, 0.1671, 0.0152], ["N", 0.8271, 0.494, 0.0126], ["N", 0.9932, 0.8257, 0.0137], ["N", 0.0012, 0.339, 0.0161], ["Ga", 0.1667, 0.6647, 0.0576], ["Ga", 0.3359, 0.0029, 0.0567], ["Ga", 0.1665, 0.1652, 0.0566], ["Ga", 0.334, 0.5003, 0.0571], ["Ga", 0.5009, 0.8329, 0.0566], ["Ga", 0.4988, 0.3341, 0.0562], ["Ga", 0.6676, 0.6673, 0.0556], ["Ga", 0.8332, 0.0011, 0.0559], ["Ga", 0.666, 0.1674, 0.0571], ["Ga", 0.832, 0.4992, 0.0557], ["Ga", 0.9964, 0.8317, 0.057], ["Ga", 0.9998, 0.334, 0.0577], ["N", 0.0, 0.5, 0.0709], ["N", 0.1667, 0.8333, 0.0709], ["N", 0.0, 0.0, 0.0709], ["N", 0.1667, 0.3333, 0.0709], ["N", 0.3333, 0.6667, 0.0709], ["N", 0.3333, 0.1667, 0.0709], ["N", 0.5, 0.5, 0.0709], ["N", 0.6667, 0.8333, 0.0709], ["N", 0.5, 0.0, 0.0709], ["N", 0.6667, 0.3333, 0.0709], ["N", 0.8333, 0.6667, 0.0709], ["N", 0.8333, 0.1667, 0.0709], ["Ga", 0.0, 0.5, 0.1138], ["Ga", 0.1667, 0.8333, 0.1138], ["Ga", 0.0, 0.0, 0.1138], ["Ga", 0.1667, 0.3333, 0.1138], ["Ga", 0.3333, 0.6667, 0.1138], ["Ga", 0.3333, 0.1667, 0.1138], ["Ga", 0.5, 0.5, 0.1138], ["Ga", 0.6667, 0.8333, 0.1138], ["Ga", 0.5, 0.0, 0.1138], ["Ga", 0.6667, 0.3333, 0.1138], ["Ga", 0.8333, 0.6667, 0.1138], ["Ga", 0.8333, 0.1667, 0.1138], ["N", 0.1667, 0.6667, 0.1279], ["N", 0.3333, 1.0, 0.1279], ["N", 0.1667, 0.1667, 0.1279], ["N", 0.3333, 0.5, 0.1279], ["N", 0.5, 0.8333, 0.1279], ["N", 0.5, 0.3333, 0.1279], ["N", 0.6667, 0.6667, 0.1279], ["N", 0.8333, 1.0, 0.1279], ["N", 0.6667, 0.1667, 0.1279], ["N", 0.8333, 0.5, 0.1279], ["N", 0.0, 0.8333, 0.1279], ["N", 1.0, 0.3333, 0.1279], ["Ga", 0.1667, 0.6667, 0.1707], ["Ga", 0.3333, 1.0, 0.1707], ["Ga", 0.1667, 0.1667, 0.1707], ["Ga", 0.3333, 0.5, 0.1707], ["Ga", 0.5, 0.8333, 0.1707], ["Ga", 0.5, 0.3333, 0.1707], ["Ga", 0.6667, 0.6667, 0.1707], ["Ga", 0.8333, 1.0, 0.1707], ["Ga", 0.6667, 0.1667, 0.1707], ["Ga", 0.8333, 0.5, 0.1707], ["Ga", 0.0, 0.8333, 0.1707], ["Ga", 1.0, 0.3333, 0.1707], ["N", 0.0, 0.5, 0.1848], ["N", 0.1667, 0.8333, 0.1848], ["N", 0.0, 0.0, 0.1848], ["N", 0.1667, 0.3333, 0.1848], ["N", 0.3333, 0.6667, 0.1848], ["N", 0.3333, 0.1667, 0.1848], ["N", 0.5, 0.5, 0.1848], ["N", 0.6667, 0.8333, 0.1848], ["N", 0.5, 0.0, 0.1848], ["N", 0.6667, 0.3333, 0.1848], ["N", 0.8333, 0.6667, 0.1848], ["N", 0.8333, 0.1667, 0.1848], ["Ga", 0.0, 0.5, 0.2277], ["Ga", 0.1667, 0.8333, 0.2277], ["Ga", 0.0, 0.0, 0.2277], ["Ga", 0.1667, 0.3333, 0.2277], ["Ga", 0.3333, 0.6667, 0.2277], ["Ga", 0.3333, 0.1667, 0.2277], ["Ga", 0.5, 0.5, 0.2277], ["Ga", 0.6667, 0.8333, 0.2277], ["Ga", 0.5, 0.0, 0.2277], ["Ga", 0.6667, 0.3333, 0.2277], ["Ga", 0.8333, 0.6667, 0.2277], ["Ga", 0.8333, 0.1667, 0.2277], ["N", 0.1667, 0.6667, 0.2417], ["N", 0.3333, 1.0, 0.2417], ["N", 0.1667, 0.1667, 0.2417], ["N", 0.3333, 0.5, 0.2417], ["N", 0.5, 0.8333, 0.2417], ["N", 0.5, 0.3333, 0.2417], ["N", 0.6667, 0.6667, 0.2417], ["N", 0.8333, 1.0, 0.2417], ["N", 0.6667, 0.1667, 0.2417], ["N", 0.8333, 0.5, 0.2417], ["N", 0.0, 0.8333, 0.2417], ["N", 1.0, 0.3333, 0.2417], ["H", 0.3333, 1.0, 0.264], ["H", 0.1667, 0.1667, 0.264], ["H", 0.3333, 0.5, 0.264], ["H", 0.5, 0.8333, 0.264], ["H", 0.6667, 0.6667, 0.264], ["H", 0.6667, 0.1667, 0.264], ["H", 0.8333, 0.5, 0.264], ["H", 0.0, 0.8333, 0.264], ["H", 1.0, 0.3333, 0.264], ["Y", 0.0051, 0.4007, 0.8253], ["O", 0.6871, 0.8173, 0.6517], ["O", 0.2691, 0.1904, 0.7972], ["O", 0.6924, 0.0845, 0.7167], ["O", 0.4325, 0.886, 0.8522], ["Y", 0.4324, 0.7553, 0.743], ["Y", 0.6684, 0.6505, 0.8636], ["O", 0.8324, 0.634, 0.9554], ["O", 0.0875, 0.0222, 0.8935], ["O", 0.2094, 0.575, 0.8387], ["O", 0.2652, 0.3426, 0.9087], ["O", 0.8789, 0.6505, 0.7823], ["Y", 0.1235, 0.1558, 0.934], ["O", 0.4627, 0.1576, 0.8381], ["O", 0.3315, 0.179, 0.6601], ["Y", 0.7396, 0.0599, 0.9348], ["Y", 0.0791, 0.4336, 0.7463], ["O", 0.5815, 0.8993, 0.8999], ["O", 0.8412, 0.1311, 0.7819], ["O", 0.5415, 0.5107, 0.7087], ["O", 0.8044, 0.8211, 0.8918], ["O", 0.174, 0.8888, 0.7815], ["Y", 0.8094, 0.4112, 0.9382], ["Y", 0.71, 0.9382, 0.8061], ["O", 0.613, 0.803, 0.8467], ["Y", 0.2093, 0.5969, 0.6774], ["O", 0.7342, 0.3654, 0.7106], ["O", 0.9059, 0.4297, 0.777], ["O", 0.527, 0.992, 0.9604], ["O", 0.1635, 0.9239, 0.7194], ["O", 0.8762, 0.7009, 0.7168], ["Y", 0.9363, 0.8054, 0.9238], ["Y", 0.0713, 0.737, 0.7449], ["Y", 0.8435, 0.0306, 0.7406], ["O", 0.9388, 0.1496, 0.9127], ["Y", 0.0054, 0.8254, 0.8154], ["O", 0.284, 0.6109, 0.8995], ["Y", 0.9257, 0.0504, 0.8718], ["O", 0.511, 0.5674, 0.896], ["O", 0.2297, 0.6506, 0.7633], ["Si", 0.5808, 0.9138, 0.8648], ["O", 0.492, 0.0153, 0.6552], ["Si", 0.3966, 0.4664, 0.7264], ["O", 0.3251, 0.6604, 0.9604], ["O", 0.1875, 0.3739, 0.656], ["Si", 0.7951, 0.4787, 0.7875], ["O", 0.4933, 0.5373, 0.9595], ["O", 0.4484, 0.1456, 0.7168], ["Y", 0.6531, 0.2572, 0.8677], ["Si", 0.8865, 0.5642, 0.8744], ["Y", 0.3001, 0.4622, 0.8699], ["O", 0.6909, 0.3521, 0.6557], ["Y", 0.0683, 0.1686, 0.7982], ["O", 0.188, 0.8817, 0.8424], ["Y", 0.4585, 0.0974, 0.9325], ["O", 0.4655, 0.2349, 0.8945], ["O", 0.3062, 0.2972, 0.7237], ["O", 0.0039, 0.9617, 0.9593], ["O", 0.6538, 0.427, 0.7672], ["Y", 0.3453, 0.59, 0.8021], ["O", 0.7842, 0.1033, 0.6531], ["Y", 0.5274, 0.3182, 0.6873], ["Y", 0.2814, 0.0711, 0.8717], ["Y", 0.2622, 0.0921, 0.7521], ["O", 0.1467, 0.3178, 0.964], ["Y", 0.4859, 0.3156, 0.8063], ["O", 0.3268, 0.1745, 0.9557], ["Y", 0.8457, 0.8302, 0.6801], ["O", 0.6824, 0.2044, 0.9114], ["O", 0.1576, 0.7823, 0.6574], ["O", 0.8277, 0.6644, 0.6534], ["Y", 0.7021, 0.6525, 0.7459], ["O", 0.8771, 0.6597, 0.8482], ["O", 0.051, 0.077, 0.7541], ["O", 0.3941, 0.7015, 0.6525], ["O", 0.1474, 0.3957, 0.7892], ["O", 0.3768, 0.8203, 0.7045], ["O", 0.6846, 0.8546, 0.9576], ["O", 0.4502, 0.4927, 0.831], ["Y", 0.1474, 0.2111, 0.6848], ["O", 0.7329, 0.4882, 0.8909], ["Y", 0.3702, 0.9554, 0.8093], ["O", 0.0146, 0.5174, 0.9595], ["Y", 0.1657, 0.4833, 0.9376], ["O", 0.0647, 0.261, 0.8456], ["O", 0.9272, 0.968, 0.8244], ["Y", 0.5036, 0.7127, 0.9313], ["O", 0.0156, 0.0192, 0.6586], ["O", 0.6121, 0.3256, 0.9589], ["O", 0.0074, 0.6629, 0.8977], ["O", 0.4665, 0.1292, 0.7777], ["O", 0.6954, 0.8312, 0.7131], ["Y", 0.5807, 0.9004, 0.677], ["Y", 0.8294, 0.2543, 0.6844], ["O", 0.9057, 0.4331, 0.8648], ["Y", 0.4785, 0.3953, 0.9264], ["O", 0.7272, 0.4046, 0.8189], ["Y", 0.631, 0.2079, 0.7448], ["O", 0.7083, 0.0676, 0.8532], ["O", 0.0513, 0.5685, 0.714], ["O", 0.4538, 0.5533, 0.758], ["O", 0.9903, 0.4693, 0.6563], ["O", 0.8255, 0.2374, 0.9637], ["O", 0.3004, 0.9382, 0.9032], ["Y", 0.2319, 0.7516, 0.8766], ["O", 0.4814, 0.8391, 0.7895], ["Y", 0.3084, 0.9632, 0.6838], ["Y", 0.8807, 0.5527, 0.684], ["O", 0.9942, 0.2479, 0.7118], ["O", 0.7386, 0.8323, 0.771], ["O", 0.2961, 0.5271, 0.7155]]}, "definitions": "The barrier for holes is the channel's valence edge less the insulator's, and that for electrons is the insulator's conduction edge less the channel's. By our own rule, the glass's valence edge passes over one filled level for every 20 anions, which in oxides usually puts it 0.2 to 0.7 eV under the highest, and with nitrogen can put it further. Its conduction edge passes over up to as many empty levels that are spread over fewer than ten atoms.", "run_times": ["r²SCAN and HSE06 on the channel's crystal (4 atoms): 11 s on 16 vCPUs (Intel Xeon).", "melt, quench and vibrations of the glass with PET-MAD, 6 runs (102 atoms): 940 to 2,115 s each on 4 vCPUs (AMD EPYC, Intel Xeon).", "r²SCAN relaxation of the glass in the DFT code, 6 runs (102 atoms): 167 to 469 s each on 16 vCPUs (AMD EPYC, Intel Xeon).", "levels of the glass in the DFT code, once with HSE06 and twice with dielectric-dependent PBE0, 6 runs (102 atoms): 212 to 444 s each on 16 vCPUs (AMD EPYC, Intel Xeon).", "melt and quench of the insulator on the channel with PET-MAD, 10 runs (279 atoms): 1,203 to 3,308 s each on 16 vCPUs (AMD EPYC).", "r²SCAN relaxation of the stack in the DFT code, 10 runs (369 atoms): 279 to 573 s each on 16 vCPUs (AMD EPYC, Intel Xeon)."]}